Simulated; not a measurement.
{"formula": "Ba2YReO6", "space_group": "Fm-3m", "property": "Bader charges", "method": {"name": "r²SCAN, with Bader's analysis of the density", "program": "our DFT code", "known_error": "In our tests on over 100 crystals, our DFT code's and VASP's mean charges of an element differed by 0.01 e in the median, and by about 0.3 e at most, in perchlorates, where our DFT code's match a calculation with all the electrons."}, "notes": ["A Bader charge is not an oxidation state: in a salt it's usually smaller, and in an alloy it also counts how the atoms share the space.", "Our own script averages the atoms' charges, and gives any maximum of the density on a bond between two like atoms of a non-metal or metalloid to those atoms.", "Electrons between the atoms, as in an electride, count as an atom's unless the density has a maximum there.", "The values leave out spin–orbit coupling.", "The remaining notes are on the crystal's structure and ground state.", "Without a U, r²SCAN can turn an insulating oxide or halide with moments into a metal.", "The magnetic orders were compared without spin–orbit coupling, which is strong on Re, and can change which is lowest.", "r²SCAN can give a metal moments that are too large, or that the real one lacks, and can choose the wrong order."], "caution": "The crystal's structure or ground state is in some doubt; see the notes after the results.", "structure": {"cell": {"a": 8.384}, "sites": [["Ba", "8c", 0.25, 0.25, 0.25], ["Y", "4a", 0, 0, 0], ["Re", "4b", 0.5, 0.5, 0.5], ["O", "24e", 0.2655, 0, 0]], "relaxed_in": "r²SCAN", "starting_structure": "a calculated one from the Materials Project"}, "values": {"mean_charges_e": {"Ba": 1.58, "Y": 2.18, "Re": 2.57, "O": -1.32}, "mean_basin_volumes_Å3": {"Ba": 22.7, "Y": 11.8, "Re": 10.0, "O": 13.4}}, "ground_state": {"method": "r²SCAN", "program": "our DFT code", "energy_above_hull_meV_per_atom": 0, "magnetic_order": "ferromagnetic", "kind_of_order_is_decided_in_this_method": false}, "notes_on_the_results": {"notes": ["The remaining notes are on the crystal's structure and ground state.", "The magnetic order is undecided, since the lowest states are too close to rank with confidence.", "The Re ions lie on a symmetry axis and, by a rough count from the net moment, may have their d level partly filled. Uniform strains that split it led to no clearly lower state, but no run started from a Jahn–Teller distortion that alternates from ion to ion. So r²SCAN could have missed a gap that needs such a distortion, or an order of the orbitals or charges."]}, "run_times": {"this_property": ["Our DFT code, r²SCAN single point with Bader charges (10 atoms, 9×9×9 k-mesh, spin-polarised): 26 s on 4 vCPUs (AMD EPYC)."]}}